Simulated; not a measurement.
{"formula": "La3Ru4Ga4", "space_group": "I-43m", "property": "optical response and colour of a metal", "method": {"name": "r²SCAN", "program": "dft", "known_error": "In our tests on 21 metals, its reflectance near 633 nm missed the measured one by 4 percentage points in the median, but by 19 to 28 in copper, TiN and AuAl₂, and in an earlier test by 38 in VN."}, "notes": ["The spectrum is that of independent particles, without local fields or spin–orbit coupling. The free electrons' damping isn't calculated, but taken as 0.1 eV. The transitions between bands are smeared by 0.1 eV, and their lifetimes, which would smooth peaks and dips, are left out.", "A reflectance is a flat surface's at normal incidence, and the colour is that of its mirror reflection in daylight. They and ε are means over polarisations. The film is free-standing and has that mean ε, and the sunlight is AM1.5G. The sphere is far smaller than the wavelength, and a value for a range is a mean over photon energy. The dip is the lowest clear local minimum from 390 to 750 nm, and its place is only rough.", "r²SCAN misplaces the f levels of La, so the transitions from or to them are unreliable.", "The lowest plasmon is taken as the first energy at which ε₁ rises through zero with an ε₂ under 2, or under 5 if that zero is sharp. The strongest peak of energy loss can lie far higher. Over 8 eV ε₁ often grazes zero, so the plasmon can be many eV wide, and another zero could have counted. Its energy hasn't been tested against measurement."], "values": {"unscreened_plasma_energy_of_free_electrons_eV": 2.45, "lowest_plasmon_eV": 12.75, "interband_onset_eV": null, "reflectance_percent": {"450 nm": 51, "550 nm": 45, "633 nm": 45, "650 nm": 45}, "permittivity_at_633_nm": {"ε1": 3.0, "ε2": 14}, "dip_in_reflectance": {"wavelength_nm": 560, "reflectance_percent": 44}, "interband_ε2": {"0.5 eV": 75, "0.75 eV": 65, "1 eV": 41, "1.25 eV": 27, "1.5 eV": 22, "2 eV": 15, "3 eV": 17, "5 eV": 7.9}, "colour_CIELAB": {"L*": 73, "a*": 2, "b*": -5, "C*": 6}, "sunlight_absorbed_by_an_opaque_piece_percent": 44, "daylight_through_a_10_nm_film_percent": 29, "absorption_of_a_small_sphere_in_water_um2_per_um3": {"400 to 700 nm": 14, "700 to 1350 nm": 6.0}, "mean_interband_ε2_from_800_to_2500_nm": 45}, "structure": {"cell": {"a": 7.699}, "sites": [["La", "6b", 0, 0.5, 0.5], ["Ru", "8c", 0.1245, 0.1245, 0.1245], ["Ga", "8c", 0.3078, 0.3078, 0.3078]], "relaxed_in": "r²SCAN", "starting_structure": "a calculated one from the Alexandria database"}, "ground_state": {"method": "r²SCAN", "program": "dft", "energy_above_hull_meV_per_atom": 29, "magnetic_order": "none"}, "notes_on_the_results": {"notes": ["The mean ε₁ first rises through zero at 0.34 eV, but with an ε₂ of 89 that is too damped to count as a plasmon. The lowest zero that is sharp, or has little loss, is the plasmon at 12.75 eV.", "Up to 8 eV, the mean ε₂ of the transitions between bands has local peaks of 20 at 2.8 eV and 5.6 at 6.8 eV. It is already over 1 at 0.3 eV, the lowest energy that is looked at, so no onset is given. A clear window, in which it stays under 1 just above the plasmon, is looked for only where the plasmon lies under 5 eV.", "The absorption of a small sphere of it in water has no strong, clear peak between 0.5 and 5 eV, but rises to 68 μm² per μm³ by 5 eV. The sphere's plasmon needs ε₁ near −3.5 and a small ε₂."]}, "run_times": {"this_property": ["r²SCAN single point with independent-particle optics (11 atoms, 7×7×7 k-mesh, 197 bands, k·p interpolation between the k-points): 83 s on 4 vCPUs (AMD EPYC)."]}}